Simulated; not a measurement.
{"formula": "SrSb2F12", "space_group": "P-1", "property": "point defect", "of": {"defect": "Sb on Sr's site"}, "method": {"name": "r²SCAN+rVV10 supercell at one k-point, searched from several starting structures in PBEsol, corrected for its size, and set against HSE06's band edges", "program": "VASP 6.6.1, with our DFT code for the band edges and the permittivity, and pydefect 0.10.1 for the correction"}, "notes": ["Charges from +3 to +1 were calculated, in a supercell of 60 atoms whose images lie 9.6 Å apart. There, at one mean-value k-point, away from Γ, VASP relaxed twelve defect structures with PBEsol, and then, with r²SCAN+rVV10, the best at each charge that the defect held. A relaxation stops, often at its first step in the second functional, once it is predicted to gain under 4 meV more in the first or 8 meV in the second, and that gain is counted. One that runs out of steps may have up to 50 meV left. The size correction (after Kumagai and Oba) uses a static permittivity of 5.1 to 7.5 by axis.", "The remaining notes are on the crystal's structure and ground state.", "The gap of a halide in r²SCAN+rVV10 is typically 25 to 35% too narrow, by our tests."], "caution": "Some of these results are doubtful; see the notes after them.", "structure": {"cell": {"a": 4.785, "b": 4.815, "c": 8.762, "alpha": 100.92, "beta": 91.37, "gamma": 97.77}, "sites": [["Sr", "1a", 0, 0, 0], ["Sb", "2i", 0.4113, 0.3062, 0.7246], ["F", "2i", 0.1704, 0.9541, 0.717], ["F", "2i", 0.1295, 0.4531, 0.8615], ["F", "2i", 0.2404, 0.4049, 0.555], ["F", "2i", 0.3559, 0.3358, 0.2115], ["F", "2i", 0.3041, 0.8594, 0.3832], ["F", "2i", 0.4425, 0.7946, 0.0872]], "relaxed_in": "r²SCAN+rVV10", "starting_structure": "a guess, made by putting other elements into another crystal's structure, and relaxing or resizing it with learned potentials"}, "values": {"host_band_gap_eV": 7.24, "stable_charges": [3, 1], "further_charges_may_be_stable": true, "transition_levels": [{"charges": "+3/+1", "above_valence_band_eV": 1.82, "below_conduction_band_eV": 5.42}], "formation_energy_with_fermi_level_at_valence_band_top_eV": {"+3": -6.74, "+2": -3.95, "+1": -3.11}, "formation_energy_with_fermi_level_in_mid_gap_eV": 0.51, "growth_for_these_energies": {"favours_the_defect": "most", "chemical_potentials_from_elements_at_0_K_eV": {"Sb": -3.42, "Sr": -9.55}, "in_equilibrium_with": ["solid SbF₄ from the Materials Project"]}, "opposite_growth": {"chemical_potentials_from_elements_at_0_K_eV": {"Sb": -9.88, "Sr": -10.83}, "in_equilibrium_with": ["F₂ gas at 1000 K and 1 bar", "solid SrSbF₇ (structure by analogy)"], "adds_to_formation_energy_eV": 5.18}}, "ground_state": {"method": "r²SCAN+rVV10", "program": "our DFT code", "energy_above_hull_meV_per_atom": 0, "magnetic_order": "none"}, "notes_on_the_results": {"notes": ["Aligned by the mean electrostatic potential, HSE06's valence-band top lies 1.13 eV below r²SCAN+rVV10's, and its conduction-band bottom 0.50 eV above r²SCAN+rVV10's, whose gap is 5.61 eV with the supercell's settings. These values leave out spin–orbit coupling, which hardly changes the ground state's gap. Unless it is said below, a deep level stays put while those edges move, so its depth changes by that edge's shift.", "The level (+3/+1) takes more than one electron at once (negative U), and there the charge +2 lies 0.98 eV higher. It isn't known whether the defect can turn negative.", "At a charge of +3, it has 6 F at 1.83 to 1.96 Å, where Sr had 12 F at 2.61 to 2.89 Å (of which 6 F are now 3.30 to 3.95 Å away), and lies 1.1 Å off the site, and one F atom has moved 1.4 Å towards the defect's site. At a charge of +1, it has 7 F at 2.14 to 2.97 Å, where Sr had 12 F at 2.61 to 2.89 Å (of which 5 F are now 2.84 to 3.49 Å away), and lies 0.6 Å off the site.", "At a charge of +3 at least one starting structure didn't settle, or rearranged the whole cell, and is left out.", "These further numbers aren't settled. With a calculated band mass of 0.76 free-electron masses, a hydrogen-like model would bind the electron at a charge of 0 by roughly 0.25 eV, though it doesn't hold for so tight an orbit.", "No charge more negative than +1 was calculated. The defect may rearrange again to take more carriers, so which of those are stable isn't known.", "These numbers aren't settled, and are only for information. With the Fermi level at the valence-band top, the formation energy came out at 3.88 eV or less at a charge of 0. A bound isn't a run's energy, but that of the next charge with a weakly bound carrier added.", "F₂ is taken as no richer than at 1000 K and 1 bar, and all else is at 0 K. With the Fermi level less than 3.11 eV above the valence-band top its energy is below zero, so it would form until it had pushed the Fermi level back.", "The size correction reaches 2.7 eV, so the energy at a charge of +3 and +2 is less sure. Only the nearest neighbours are listed, so longer bonds may be left out. HSE06 often makes so wide a gap too narrow, by a few tenths of an eV or, in the widest, by over 2 eV, so levels may lie further from one edge or both than is given, and one just inside the true gap may be missed. The edges' error also passes into the formation energies of charged states, and of those with a shallow or localised carrier.", "The remaining notes are on the crystal's structure and ground state.", "The crystal's relaxation moved far from the starting structure."], "on_the_method": {"known_error": "This sort of defect wasn't checked systematically, but donors' levels deeper than 0.1 eV were 0.4 eV from measured ones on average, and anion vacancies' 0.6 eV; formation energies were 0.5 eV off for Schottky and Frenkel pairs, nearly all in halides, and a like calculation of neutral oxygen vacancies was 0.8 eV off."}}, "run_times": {"this_property": ["Our DFT code, r²SCAN single point (15 atoms, 48 k-points): 12 s on 4 vCPUs (AMD EPYC).", "Our DFT code, r²SCAN single point (15 atoms, 216 k-points): 10 s on 16 vCPUs (AMD EPYC).", "Our DFT code, r²SCAN single point with band energies (15 atoms, 48 k-points, bands at 175 k-points): 14 s on 16 vCPUs (AMD EPYC).", "Our DFT code, r²SCAN single point with band energies (15 atoms, 48 k-points, bands at 15 k-points): 13 s on 4 vCPUs (AMD EPYC).", "Our DFT code, HSE06 single point with band energies (15 atoms, 32 k-points, bands at 3 k-points): 63 s on 16 vCPUs (AMD EPYC).", "Our DFT code, r²SCAN single point with band energies (15 atoms, 96 k-points, bands at 4 k-points): 14 s on 4 vCPUs (AMD EPYC).", "Our DFT code, r²SCAN DFPT Γ-point phonons, permittivity and Born charges with their ground state (15 atoms, 48 k-points, further k-points of its own for the field's response): 33 s on 16 vCPUs (Intel Xeon).", "pydefect, finite-size charge corrections, 15 runs: 2 to 3 s each on 4 vCPUs (AMD EPYC), summing to 32 s.", "Its runs, timed or not, include those on the perfect crystal, and any on an element, but not those behind its hull of competing phases."]}}